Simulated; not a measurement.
{"formula": "Sr3ZnBi", "space_group": "C2/m", "property": "magnetic moments under pressure", "method": {"name": "r²SCAN+rVV10, from cells of slightly less and more volume with the shape and atoms relaxed, at 0 K", "program": "dft", "known_error": "In our tests of r²SCAN on three strongly magnetic metals, the net moment's fall with pressure was within 12% of the measured one in two of them, but three times too small in YFe₂, and in 29 crystals whose d ln m/d ln V was 1 or more, another meta-GGA found no magnetic order in half, and typically differed by a factor of two in the rest."}, "notes": ["The values leave out spin–orbit coupling."], "caution": "The crystal's structure or ground state is in some doubt; see the notes after the results.", "values": {"log_moment_slope_with_log_volume": 1.88, "hydrostatic_bulk_modulus_GPa": 23.8}, "structure": {"cell": {"a": 17.623, "b": 4.551, "c": 9.396, "beta": 93.22}, "sites": [["Sr", "4i", 0.0455, 0, 0.1759], ["Sr", "4i", 0.2425, 0, 0.8155], ["Sr", "4i", 0.3932, 0, 0.4336], ["Zn", "4i", 0.2186, 0, 0.4572], ["Bi", "4i", 0.389, 0, 0.0716]], "relaxed_in": "r²SCAN+rVV10", "starting_structure": "a calculated one from the Alexandria database"}, "ground_state": {"method": "r²SCAN+rVV10", "program": "dft", "energy_above_hull_meV_per_atom": 95, "magnetic_order": "antiferromagnetic"}, "notes_on_the_results": {"notes": ["With 2% less and more volume (steps of 0.02 in ln V), and the shape and atoms relaxed, in the same magnetic order, the pressure changes by +0.50 and −0.46 GPa, which is a bulk modulus of 23.8 GPa. Each 1% of volume changes a by 0.43%, b by 0.32% and c by 0.25%, and the angles too.", "The integral of the spin density's size, which is 0.20 μB per atom, changes by −3.97% when squeezed and by +3.55% when stretched, so d ln m/d ln V is 1.88.", "The remaining notes are on the crystal's structure and ground state.", "Only some starts reach its moments, and DFT often gives such a metal moments that the real one lacks, so this one's may not be real."]}, "run_times": {"this_property": ["r²SCAN+rVV10 relaxation in a fixed cell, 7 runs (10 atoms, 270 k-points, spin-polarised): from 73 s (1 step) to 5.3 min (4 steps) on 16 vCPUs (Intel Xeon), summing to 26 min."]}}